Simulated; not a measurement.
{"film": "amorphous In–Ga oxide (In:Ga = 1:5)", "defect": "one added H", "method": "Plane-wave PAW DFT in VASP 6.6.1, with the potentials In_d, Ga_d_GW, Zn, O and H, at 450 eV, in a periodic amorphous cell of about 72 metal atoms, made self-consistent at the one k-point (¼, ¼, ¼). Each run begins with a rough one in PBEsol, which in a charged cell gives a BRMIX warning, as it starts from neutral atoms. Every run is a single point at a structure that r²SCAN relaxed in our DFT code, in a cell that a learned potential had quenched. A defect's structure is a minimum from a search about one site. It needn't be the lowest there, nor its charge the stable one. The cell has one defect for about 100 O, and a uniform background cancels any charge. Its O are matched to the perfect film's by the least movement, which also names any vacant site, and a distance from the defect is from the nearest of that site and its H. r²SCAN and LAK are meta-GGAs, and HSE06 is a screened hybrid. A quadrupole coupling, as NMR sees it, is C_Q = eQV_zz/h, where V_zz is the largest principal value in size of the electric field gradient at the nucleus, with the atoms at rest and no spin. η is that tensor's asymmetry, from 0 to 1, and near 1 the sign of C_Q means little. Q is 2.85783 for ²H, −25.58 for ¹⁷O, 772 for ¹¹⁵In, 107 for ⁷¹Ga and 122 for ⁶⁷Zn, in mb (Pyykkö, Mol. Phys. 116, 1328, 2018), the last good to 8%. The cores are frozen, so their polarisation is left out. The atoms described are any H, any hydroxyl's O, the nearest metal to any H on metal and, where electrons are trapped, the nearby metal or pair of metals whose spheres gain most s electrons in r²SCAN. Beside an H, those must also match the metals that hold the electrons in our DFT code. If that leaves no O or no metal, the most changed one is added, which is that within 4 Å whose 1s level the defect moves most, up or down. In, Ga and Zn count as bonded to O within 2.65, 2.35 and 2.5 Å, and to H within 2.45, 2.2 and 2.25, and H to O within 1.3.", "film's_making": "The film is modelled by 8 cubic, periodic and stoichiometric cells of 180 atoms, with no surface and no hydrogen of their own. A learned potential cooled each from a melt, at 10 K/ps from 1,900 to 700 K, at no pressure. r²SCAN relaxed the cells to zero pressure, though a cube keeps a shear stress of about 1 GPa, and aged them: it put a vacancy (neutral, and +2) or a proton at each O, or a hydride beside each metal atom, relaxed, undid that and relaxed again, and kept any form that was over 0.04 eV lower with no O–O or metal–metal bond. A wider search can still find lower ones. A sputtered or ALD film isn't made so, and its structure may differ.", "known_errors": "Against PySCF's r²SCAN with all electrons in 11 small molecules, the gradients at In, Ga and Zn were on average 10 to 12% too small with the usual potentials, and 2 to 4% with semicore ones, which free the next s and p shells. With either they were about 4% too small at O, and 3% too large at H. In four cells of amorphous InGaZnO₄, semicore potentials raised In's by 10%, Ga's by 9% and Zn's by 4%. No value here is corrected for that. In five defects' cells with the usual potentials, a cutoff of 600 eV or four k-points moved an element's in r²SCAN by under 1% on average. No larger cell was tried, and no second code has repeated a film.", "lab_check": "Against seven measured couplings of Zn, Ga and O in crystalline oxides and hydroxides, r²SCAN's median miss was 20%, which misses our bar of 15%, LAK's 20% and HSE06's 18%. r²SCAN's were 20 to 26% too small at three Ga, 43% at the one Zn, and up to 17% too large at three O. With semicore potentials, which we tried afterwards, its median miss was 18%. We found none at In or H, or in a film.", "series": "Quadrupole couplings: added H atoms in amorphous In–Ga oxide (In:Ga = 1:5)", "cell": {"name": "cell 8, site 93", "atoms_with_no_defect": "In12 Ga60 O108", "side_Å": 12.98, "film's_density_g/cm³": 5.5}, "charge": "−1", "hydrogen_is": "H on metal", "atoms_within_4_Å_of_the_defect_or_described_below,_by_their_numbers_in_this_cell,_xyz_in_Å": "H 180: 0.00 0.00 0.00; Ga 40: -0.18 0.44 1.47; O 93: -1.16 0.36 -2.04; O 85: -1.15 -1.95 0.95; In 2: -1.84 -1.36 -0.96; O 104: 1.22 1.71 1.41; Ga 16: -2.05 1.65 -1.06; Ga 21: 0.20 -0.50 -2.86; O 90: -1.54 2.41 0.59; O 144: -0.25 -2.16 -2.08; O 106: -1.93 0.52 2.24; O 146: 2.40 -1.27 1.53; Ga 30: 2.64 1.71 0.23; O 96: 0.38 -0.24 3.15; O 149: -3.16 0.23 -0.42; O 114: 2.01 -0.43 -2.56; Ga 55: 0.14 -3.31 1.06; O 108: 2.36 2.47 -1.43; O 158: -0.42 3.42 -1.50; O 122: 3.75 0.31 -0.29; In 9: -2.98 -1.29 2.04; Ga 52: -0.41 3.83 0.29; Ga 48: 1.68 -1.55 3.13; O 143: 1.49 -3.61 -0.21", "about_this_form": ["This form came from a search for H on metal, which usually isn't the lowest at this charge: in r²SCAN a hydroxyl beside a metal–metal bond is often lower."], "nuclei": [{"nucleus": "²H of atom 180", "is": "an H on metal", "neighbours_(and_how_many_O_each_metal_has)": "Ga at 1.54 Å (3 O); nearest O at 2.38 and 2.45 Å", "C_Q_MHz": {"r²SCAN": 0.08, "LAK": 0.083, "HSE06": 0.08}, "η": {"r²SCAN": 0.13, "LAK": 0.13, "HSE06": 0.13}}, {"nucleus": "¹⁷O of atom 146", "is": "the most changed O within 4 Å", "neighbours_(and_how_many_O_each_metal_has)": "Ga at 1.77 Å (4 O), Ga at 1.78 Å (4 O)", "from_the_defect_Å": 3.11, "in_the_perfect_film": "Ga at 1.81 Å (4 O), Ga at 1.82 Å (4 O)", "moved_from_there_Å": 0.44, "in_the_perfect_film_in_r²SCAN": {"C_Q_MHz": -5.01, "η": 0.93}, "C_Q_MHz": {"r²SCAN": -6.2, "LAK": -5.74, "HSE06": -6.46}, "η": {"r²SCAN": 0.46, "LAK": 0.49, "HSE06": 0.43}}, {"nucleus": "⁷¹Ga of atom 40", "is": "the nearest metal to an H on metal", "neighbours": "O at 1.89, 1.90 and 1.92 Å; H at 1.54 Å; nearest metal Ga at 3.10 Å", "from_the_defect_Å": 1.54, "in_the_perfect_film": "O at 1.80, 1.86, 1.88 and 1.89 Å; nearest metal Ga at 3.08 Å", "moved_from_there_Å": 0.4, "in_the_perfect_film_in_r²SCAN": {"C_Q_MHz": -19.3, "η": 0.62}, "C_Q_MHz": {"r²SCAN": 35.1, "LAK": 35.2, "HSE06": 35.7}, "η": {"r²SCAN": 0.89, "LAK": 0.89, "HSE06": 0.9}}], "other_atoms_within_4_Å": {"columns": "the atom (and its neighbours), its distance from the defect in Å, C_Q in MHz in the perfect film in r²SCAN, the same here in r²SCAN, LAK and HSE06, and η here in r²SCAN", "rows": ["O 93 (InGa2) 2.38 -5.11 -5.05 -4.80 -5.20 0.88", "O 85 (In2Ga, was InGa2) 2.45 5.42 5.80 5.56 5.94 0.76", "In 2 (5 O) 2.48 202 125 125 131 0.23", "O 104 (Ga3, was Ga2) 2.53 -6.23 5.25 4.95 5.41 0.51", "Ga 16 (4 O) 2.84 17.3 17.2 17.4 17.6 0.29", "Ga 21 (4 O) 2.91 18.6 20.0 20.2 20.6 0.23", "O 90 (Ga3) 2.93 5.62 4.16 3.90 4.31 0.72", "O 144 (InGa2) 3.01 5.35 5.28 4.87 5.49 0.59", "O 106 (InGa2) 3.01 6.16 5.60 5.33 5.72 0.15", "Ga 30 (4 O) 3.15 19.2 20.7 20.6 21.4 0.75", "O 96 (Ga3) 3.18 5.05 5.28 4.88 5.50 0.39", "O 149 (InGa2) 3.19 5.33 5.23 4.93 5.38 0.28", "O 114 (Ga3) 3.29 4.54 4.49 4.24 4.62 0.14", "Ga 55 (4 O) 3.48 -11.6 11.7 11.7 12.1 0.27", "O 108 (Ga3) 3.70 5.24 5.45 5.13 5.64 0.70", "O 158 (Ga3) 3.76 4.40 3.46 3.30 3.58 0.77", "O 122 (Ga3) 3.77 5.87 5.67 5.33 5.84 0.54", "In 9 (5 O, was 4 O) 3.83 230 -188 -187 -197 0.34", "Ga 52 (4 O) 3.86 22.7 -22.0 -21.9 -22.9 0.89", "Ga 48 (4 O) 3.87 -26.8 -24.0 -24.1 -25.4 0.53", "O 143 (Ga3) 3.91 6.41 6.51 6.07 6.71 0.54"]}, "run_times": ["r²SCAN ground state, with core levels and field gradients, in VASP, 2 runs (180 to 181 atoms): 520 to 735 s each on 16 vCPUs (Intel Xeon).", "LAK ground state, with core levels and field gradients, in VASP (181 atoms): 1,356 s on 16 vCPUs (Intel Xeon).", "HSE06 ground state, with core levels and field gradients, in VASP (181 atoms): 3,441 s on 16 vCPUs (AMD EPYC)."]}